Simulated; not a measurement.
{"formula": "CrNiAs", "space_group": "P-62m", "property": "Bader charges", "method": {"name": "r²SCAN, with Bader's analysis of the density", "program": "our DFT code", "known_error": "In our tests on over 100 crystals, our DFT code's and VASP's mean charges of an element differed by 0.01 e in the median, and by about 0.3 e at most, in perchlorates, where our DFT code's match a calculation with all the electrons."}, "notes": ["Sites are numbered by element in the order of the structure's list, and are given only where an element's atoms differ by 0.05 e or more.", "A Bader charge is not an oxidation state: in a salt it's usually smaller, and in an alloy it also counts how the atoms share the space.", "Our own script averages the atoms' charges, and gives any maximum of the density on a bond between two like atoms of a non-metal or metalloid to those atoms.", "Electrons between the atoms, as in an electride, count as an atom's unless the density has a maximum there.", "The remaining notes are on the crystal's structure and ground state.", "r²SCAN can give a metal moments that are too large, or that the real one lacks, and can choose the wrong order.", "r²SCAN's large moments on Cr made several metals' volumes over 5% too large in our tests."], "structure": {"cell": {"a": 6.203, "c": 3.639}, "sites": [["Cr", "3f", 0.4064, 0, 0], ["Ni", "3g", 0.746, 0, 0.5], ["As", "1a", 0, 0, 0], ["As", "2d", "1/3", "2/3", 0.5]], "relaxed_in": "r²SCAN", "starting_structure": "a measured one from the Crystallography Open Database"}, "values": {"mean_charges_e": {"Cr": 0.96, "Ni": -0.09, "As": -0.87}, "charges_of_unlike_sites_e": {"As1": -0.73, "As2": -0.93}, "mean_basin_volumes_Å3": {"Cr": 10.9, "Ni": 12.0, "As": 17.6}}, "ground_state": {"method": "r²SCAN", "program": "our DFT code", "energy_above_hull_meV_per_atom": 0, "magnetic_order": "ferromagnetic"}, "run_times": {"this_property": ["Our DFT code, r²SCAN single point with Bader charges (9 atoms, 896 k-points, spin-polarised): 72 s on 4 vCPUs (AMD EPYC)."]}}